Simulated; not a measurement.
{"formula": "InAlAs2", "space_group": "I-42d", "property": "large polarons", "method": {"name": "r²SCAN+rVV10, by Fröhlich's model and Feynman's solution of it, from the band masses, the Born charges and the vibrations at Γ, with the response to a field in r²SCAN", "program": "dft", "known_error": "In our tests on six simple semiconductors and halides, the electrons' coupling lay within 20% of the value that follows from measurements in five (listed by Devreese, arXiv:cond-mat/0004497) and was half of it in CuCl (whose measured phonon we took from memory), and holes, edges of d or f bands and compounds of Pb, Bi or Po weren't tested."}, "notes": ["Spin–orbit coupling is left out. Where an edge is made of the levels of In or As, other than s levels, it can change that carrier's mass severalfold, and the other values change with the mass.", "Masses are in electron masses, at the polar phonons' energy from each band edge, and α is the Fröhlich coupling. The model leaves out short-range forces, which can trap a carrier whatever its α.", "The remaining notes are on the crystal's structure and ground state.", "The gap in r²SCAN+rVV10 is typically 20 to 30% too narrow, by our tests."], "caution": "Some of these results are doubtful; see the notes after them.", "structure": {"cell": {"a": 5.871, "c": 11.693}, "sites": [["In", "4a", 0, 0, 0], ["Al", "4b", 0, 0, 0.5], ["As", "8d", 0.2761, 0.25, 0.125]], "relaxed_in": "r²SCAN+rVV10", "starting_structure": "a calculated one from the Alexandria database"}, "values": {"electron_frohlich_coupling": 0.126, "electron_polaron_binding_meV": 4.2, "electron_polaron_mass_m_e": 0.09, "hole_frohlich_coupling": 0.308, "hole_polaron_binding_meV": 10, "hole_polaron_mass_m_e": 0.51, "mean_longitudinal_polar_phonon_meV": 33}, "ground_state": {"method": "r²SCAN+rVV10", "program": "dft", "energy_above_hull_meV_per_atom": 0, "magnetic_order": "none"}, "notes_on_the_results": {"notes": ["ε∞ is 9.80 and ε₀ is 12.3, and 1/ε∞ − 1/ε₀, as a mean over directions, is 0.0208. The longitudinal polar modes that screen most lie between 15 and 46 meV. One mean stands for them only roughly.", "Electrons, at Γ: the conductivity mass is 0.088, and α uses ⟨√m⟩² = 0.085. Summed over the polar modes, α is 0.13, and with a mean phonon of 33 meV the length √(ħ/2mω) is 36.6 Å. The polaron is bound by 4.2 meV, and its mass is 0.090.", "Holes, at Γ: the conductivity mass is 0.48, and α uses ⟨√m⟩² = 0.52, over 3 bands. Summed over the polar modes, α is 0.31, and with a mean phonon of 33 meV the length √(ħ/2mω) is 14.9 Å. The polaron is bound by 10.3 meV, and its mass is 0.51. By direction and band, the masses run from about 0.074 to 2.0 or more, so one mass stands for them only roughly.", "Each band within 0.12 eV of an edge is calculated out to 0.4 Å⁻¹ from it, and interpolated smoothly between the calculated directions. The conductivity mass is from the carriers' mean squared speed in those bands, by Boltzmann's weights. Their kT is set to two fifths of the phonons' energy, so that a parabolic band's current would be carried at that energy.", "For the coupling and the range of masses, a band is taken as a parabola in each direction, which understates α and the polaron's mass where it flattens further out. Where it doesn't reach the phonons' energy, the parabola is fitted where it comes nearest to that, and is rough. In the coupling, a split-off band counts by its Boltzmann factor at 300 K, or is left out if it's over 0.04 eV away and flat in some direction. A polaron's mass is the conductivity mass times the factor that Feynman's whole solution gives for the ellipsoid that best fits its band.", "With so narrow a calculated gap, ε∞ and a light band's mass can be far off, and the polarons' values with them.", "The remaining notes are on the crystal's structure and ground state.", "An estimate puts this formula's other structure higher. It rests on a stored DFT result in the DFT code's r²SCAN, shifted by a fit to the scale of the DFT code's r²SCAN+rVV10. Only the shift depends on a structure that a learned potential relaxed."]}, "run_times": {"this_property": ["r²SCAN+rVV10 finite-difference Γ-point phonons with their ground state (8 atoms, 147 k-points): 80 s on 16 vCPUs (AMD EPYC).", "r²SCAN DFPT permittivity and Born charges with their ground state (8 atoms, 147 k-points, 1,120-point k-mesh for the field's response in a reduced basis): 9.2 min on 16 vCPUs (AMD EPYC).", "r²SCAN+rVV10 single point with band energies (8 atoms, 75 k-points, bands at 49 k-points): 25 s on 4 vCPUs (AMD EPYC).", "Together these used 2.8 vCPU-hours."]}}